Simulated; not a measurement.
{"material": "amorphous Nb₀.₆Si₀.₄O₂.₃ on monolayer MoTe₂", "family": "amorphous insulators on monolayer channels", "design": {"channel": "MoTe2", "host": "Nb", "guest": "Si", "share": 0.4, "nitrogen": 0}, "what": "one periodic stack of amorphous Nb₀.₆Si₀.₄O₂.₃ and monolayer MoTe₂, with two interfaces", "formula": "Mo12Nb26H8O103Si17Te24", "method": "A stack is periodic, with one perfect trigonal prismatic sheet of 12 formula units between the two faces of a film of the insulator. The film was melted and quenched alone by the learned potential PET-MAD, with every mass set to 25 u, and four hydrogens on each face, which extra anions balance (two H₂O in an oxide). Restraints kept it within 21 Å, the anions apart, and each hydrogen on an anion near its face. That potential, with D3's dispersion, laid the sheet on the film and set the stack's height. Then r²SCAN+rVV10 relaxed its atoms for up to about eight steps at Γ, and r²SCAN at one other k-point lined up the sheet and the film's middle by the potentials at their atoms. The insulator's edges are medians over 6 cells of the glass alone, which PET-MAD quenched and r²SCAN relaxed. They are from PBE0 with 1/ε∞ of exact exchange, in one snapshot of PET-MAD's zero-point and 300 K vibrations. The sheet is cut from the 2H crystal, as r²SCAN+rVV10 relaxes that. Its edges are the free sheet's in HSE06, each moved as spin–orbit coupling moves r²SCAN's. The code is our DFT code, but for the crystal, the spin–orbit shifts and the glass's ε∞, which are VASP's. VASP is version 6.6.1, in our patched build r9 for the channel, and our patched build r10 for the permittivity. Stacks and cells of the glass are tested by their structures, with limits of our own, and those that fail are left out of the means. A stack fails if its film flew apart in the melt, if its film is polarised, if it holds a molecule of N₂, or if it partly crystallised. A cell of the glass fails for either of the last two reasons, and also counts as partly crystallised if neighbouring cations' bond-order vectors q₆ overlap by over 0.5 on average. One with a bond between two anions is also run in r²SCAN on 2×2×2 k-points, and fails unless it has a gap of at least 0.5 eV there. Any that fail several tests are counted under only one. The method's own check against measurements was made without these tests. A film counts as polarised if its ions' formal charges, such as −2 for O, add up to a dipole of over 15 e Å, or if its potential varies by over 1 eV with depth. That potential is r²SCAN's at the atoms, less the bulk glass's, averaged over each of six layers 3 Å deep, and without the part that the two surfaces share in the median of this design's films. In 1 of the 6 cells of the glass that count, the relaxation stopped with a force of over 0.1 eV/Å left. The largest is 0.11 eV/Å. In 5 of the 6 cells of the glass that count, the conduction edge passes over a different number of empty levels in the snapshot than at rest, so its shift with the vibrations is partly a change of level. PET-MAD gives forces in two ways, as the gradient of its energy and by a quicker direct prediction, which needn't agree with it. The glass alone was quenched with the gradient. The stacks, and the glasses in the method's own check against measurements, were quenched with the direct forces.", "check_against_measurements": {"summary": "This method failed its check, against 20 barriers for holes by photoemission on MoS₂ and WS₂ of one or more layers. A change of insulator was 1.31 eV off (root mean square), where 0.5 was allowed and predicting no change gives 1.28. The values were 1.0 eV off, and the worst, one each of TiO₂ and ZnO, 2.5 eV. Three changes of channel on silica were 0.95 eV off, against 0.57. Six conduction edges by internal photoemission were from 0.4 eV too low to 1.4 eV too high. These figures are from before hydrogen was tethered to the anions in the melt. The channel's gap, which the barrier for electrons subtracts, is unchecked, as are the density, the permittivity and the bonds.", "properties": {}}, "caveats": ["A stack has a gap if r²SCAN gives it over 0.3 eV at its one k-point. The others are averaged in, and the mean is unsound if they are the majority.", "By our own rule, a cell is partly crystallised if its cations' strongest Bragg peak is over half a perfect crystal's. Glassy ones have 0.15 to 0.4 of it, and some lie between.", "The hybrid's gaps of these glasses can miss those of real films by about 2 eV either way. Silica's is 9.9 eV against a measured 8.9 (Afanas'ev and Stesmans, 2000).", "The quick quench leaves defects in some films, such as molecules of water, or silicon with under four anions."], "caution": "Some of these results are doubtful; see the notes after them.", "this_stack": {"electron_barrier_ev": null, "hole_barrier_ev": null, "r2scan_gap_at_one_k_point_ev": 0.102}, "mean_of_all_stacks": {"electron_barrier_ev": null, "hole_barrier_ev": null, "percent_with_a_gap": 46.667}, "stacks_in_the_mean": "15 of 16", "partly_crystallised": false, "strongest_bragg_peak_of_the_cations": 0.332, "closest_pair_across_without_hydrogen": {"atoms": "Te–O", "angstrom": 3.16}, "hydrogens_on_no_anion": 0, "oxygens_with_two_or_more_hydrogens": 0, "silicons_with_under_four_anions": 0, "quench_ps": 13.8, "structure_from_learned_potential": {"lattice_angstrom": [[12.271, 0.0, 0.0], [-6.135, 10.627, 0.0], [0.0, 0.0, 27.117]], "sites_fractional": [["Mo", 0.1595, 0.6756, 0.0569], ["Te", 0.8268, 0.3426, 0.9899], ["Te", 0.8269, 0.3421, 0.1233], ["Mo", 0.328, 0.0094, 0.0571], ["Te", 0.9931, 0.6746, 0.9909], ["Te", 0.992, 0.6743, 0.1237], ["Mo", 0.1602, 0.1758, 0.0567], ["Te", 0.8267, 0.8433, 0.9919], ["Te", 0.8266, 0.8422, 0.1232], ["Mo", 0.3267, 0.5091, 0.0563], ["Te", 0.9932, 0.1751, 0.9899], ["Te", 0.994, 0.1768, 0.123], ["Mo", 0.4937, 0.842, 0.0567], ["Te", 0.1599, 0.51, 0.9902], ["Te", 0.1587, 0.5085, 0.122], ["Mo", 0.493, 0.3417, 0.0558], ["Te", 0.1606, 0.0081, 0.9912], ["Te", 0.1606, 0.0093, 0.1231], ["Mo", 0.66, 0.6756, 0.0568], ["Te", 0.3261, 0.3419, 0.9901], ["Te", 0.3273, 0.3423, 0.1223], ["Mo", 0.8272, 0.01, 0.0573], ["Te", 0.4944, 0.6757, 0.9902], ["Te", 0.4937, 0.6755, 0.1228], ["Mo", 0.6606, 0.1762, 0.0566], ["Te", 0.3268, 0.8419, 0.9905], ["Te", 0.327, 0.8419, 0.1229], ["Mo", 0.8265, 0.5082, 0.0568], ["Te", 0.4935, 0.1746, 0.9901], ["Te", 0.4946, 0.177, 0.1229], ["Mo", 0.9934, 0.8416, 0.0574], ["Te", 0.6607, 0.5095, 0.9901], ["Te", 0.6583, 0.5075, 0.1219], ["Mo", 0.993, 0.3423, 0.0562], ["Te", 0.6604, 0.0087, 0.9905], ["Te", 0.6599, 0.0091, 0.1231], ["O", 0.43, 0.5716, 0.4733], ["O", 0.9571, 0.5444, 0.6367], ["O", 0.3268, 0.0328, 0.3341], ["Nb", 0.3183, 0.5497, 0.8391], ["Nb", 0.1817, 0.9889, 0.3762], ["O", 0.7463, 0.7025, 0.884], ["Si", 0.6748, 0.5828, 0.7253], ["O", 0.9293, 0.2748, 0.441], ["O", 0.1881, 0.7859, 0.5084], ["O", 0.7902, 0.2705, 0.565], ["Si", 0.6138, 0.0326, 0.3391], ["O", 0.5345, 0.4706, 0.7344], ["O", 0.2163, 0.7702, 0.6244], ["Si", 0.7994, 0.6412, 0.513], ["O", 0.5885, 0.8772, 0.4375], ["Nb", 0.3191, 0.8666, 0.5768], ["O", 0.5214, 0.654, 0.5693], ["Nb", 0.0703, 0.1545, 0.5353], ["O", 0.9906, 0.7416, 0.6754], ["O", 0.1741, 0.2929, 0.2716], ["O", 0.7571, 0.1174, 0.6339], ["Nb", 0.6215, 0.1471, 0.6096], ["Nb", 0.4482, 0.1925, 0.3618], ["O", 0.4978, 0.4974, 0.3878], ["Nb", 0.7554, 0.8536, 0.6694], ["O", 0.3081, 0.1721, 0.3948], ["O", 0.6367, 0.565, 0.3084], ["O", 0.1266, 0.9675, 0.7406], ["Si", 0.2642, 0.4456, 0.2745], ["O", 0.4539, 0.0376, 0.8679], ["Nb", 0.672, 0.6947, 0.8275], ["Si", 0.714, 0.0172, 0.4381], ["O", 0.4897, 0.1051, 0.4154], ["O", 0.7134, 0.0765, 0.3846], ["O", 0.0277, 0.3517, 0.6352], ["Nb", 0.768, 0.2577, 0.2988], ["O", 0.3856, 0.5241, 0.6793], ["O", 0.2646, 0.4236, 0.4067], ["Si", 0.5, 0.4673, 0.3294], ["Si", 0.4087, 0.5411, 0.4148], ["O", 0.8706, 0.6018, 0.3838], ["O", 0.7523, 0.5481, 0.228], ["O", 0.0419, 0.9954, 0.5191], ["O", 0.3853, 0.2316, 0.6253], ["Si", 0.0552, 0.0199, 0.7037], ["O", 0.7018, 0.1008, 0.4822], ["O", 0.0075, 0.1722, 0.3706], ["O", 0.6175, 0.3546, 0.3901], ["O", 0.9793, 0.1137, 0.5953], ["O", 0.9706, 0.252, 0.5305], ["O", 0.2441, 0.9683, 0.5649], ["O", 0.2433, 0.6054, 0.7954], ["Nb", 0.2193, 0.459, 0.6534], ["O", 0.1152, 0.0578, 0.3167], ["O", 0.9627, 0.9799, 0.8241], ["Si", 0.2512, 0.9492, 0.7322], ["O", 0.7366, 0.7293, 0.5256], ["O", 0.0772, 0.8195, 0.3547], ["O", 0.6685, 0.7097, 0.7094], ["O", 0.7353, 0.6223, 0.7809], ["O", 0.0344, 0.5653, 0.854], ["O", 0.2102, 0.4096, 0.8799], ["O", 0.4138, 0.9619, 0.4996], ["Si", 0.3046, 0.1482, 0.6707], ["O", 0.3529, 0.7318, 0.545], ["O", 0.898, 0.0413, 0.2689], ["O", 0.6069, 0.2246, 0.6584], ["O", 0.1552, 0.0941, 0.6601], ["O", 0.8044, 0.5684, 0.5622], ["O", 0.6792, 0.2912, 0.4721], ["Nb", 0.0748, 0.8585, 0.532], ["O", 0.2573, 0.8134, 0.8417], ["O", 0.2979, 0.4978, 0.2184], ["O", 0.7164, 0.8559, 0.8079], ["O", 0.7283, 0.7461, 0.2398], ["O", 0.9404, 0.7362, 0.4913], ["Si", 0.2918, 0.8652, 0.4652], ["O", 0.7409, 0.6999, 0.621], ["O", 0.8383, 0.1338, 0.8061], ["O", 0.3221, 0.0282, 0.683], ["O", 0.4983, 0.8937, 0.3509], ["O", 0.7505, 0.9615, 0.7153], ["Nb", 0.1146, 0.6621, 0.806], ["O", 0.0451, 0.9982, 0.4102], ["Si", 0.9595, 0.6865, 0.3386], ["O", 0.0233, 0.5786, 0.745], ["O", 0.027, 0.7681, 0.8059], ["O", 0.1921, 0.5805, 0.6778], ["O", 0.9782, 0.8285, 0.9023], ["O", 0.2244, 0.0065, 0.8573], ["Nb", 0.4132, 0.2624, 0.5562], ["Si", 0.3251, 0.9647, 0.8362], ["Nb", 0.5148, 0.1426, 0.4814], ["O", 0.2084, 0.8027, 0.7283], ["Si", 0.6726, 0.7345, 0.5771], ["O", 0.3421, 0.6731, 0.8872], ["O", 0.4766, 0.9756, 0.6059], ["O", 0.4312, 0.669, 0.3874], ["O", 0.5369, 0.1935, 0.5564], ["Nb", 0.7629, 0.4567, 0.423], ["Nb", 0.8347, 0.2902, 0.4925], ["O", 0.394, 0.4896, 0.303], ["O", 0.3397, 0.7949, 0.4284], ["Nb", 0.0874, 0.6606, 0.685], ["O", 0.7053, 0.0671, 0.2906], ["O", 0.402, 0.198, 0.4873], ["O", 0.3092, 0.4194, 0.7892], ["O", 0.588, 0.1513, 0.329], ["O", 0.846, 0.0143, 0.4414], ["O", 0.2673, 0.4761, 0.5845], ["O", 0.5047, 0.4212, 0.5503], ["Si", 0.9898, 0.0889, 0.421], ["O", 0.0855, 0.1997, 0.4607], ["O", 0.464, 0.323, 0.3181], ["Nb", 0.115, 0.3819, 0.4422], ["O", 0.9469, 0.3001, 0.2948], ["O", 0.7506, 0.5485, 0.6854], ["O", 0.0036, 0.0926, 0.7371], ["Nb", 0.3555, 0.395, 0.7281], ["O", 0.4966, 0.606, 0.8374], ["Nb", 0.3672, 0.5929, 0.5363], ["O", 0.8926, 0.4538, 0.4687], ["Nb", 0.0439, 0.1505, 0.3042], ["Nb", 0.9076, 0.2229, 0.601], ["O", 0.0176, 0.6045, 0.3127], ["Si", 0.7479, 0.6412, 0.2688], ["O", 0.6979, 0.8667, 0.6039], ["O", 0.8391, 0.378, 0.3523], ["Nb", 0.8634, 0.6262, 0.6302], ["Nb", 0.853, 0.0166, 0.7791], ["O", 0.8798, 0.7146, 0.2988], ["O", 0.1814, 0.4979, 0.3015], ["O", 0.1854, 0.4815, 0.4936], ["O", 0.1875, 0.3276, 0.6959], ["O", 0.719, 0.5428, 0.4686], ["O", 0.9919, 0.7872, 0.5862], ["O", 0.3399, 0.234, 0.7201], ["O", 0.236, 0.2408, 0.5493], ["Nb", 0.051, 0.9022, 0.8423], ["O", 0.0841, 0.4838, 0.3954], ["Si", 0.4649, 0.8092, 0.4017], ["O", 0.346, 0.0068, 0.7788], ["O", 0.2287, 0.9333, 0.4351], ["O", 0.9265, 0.9132, 0.6752], ["O", 0.7432, 0.3286, 0.2483], ["Nb", 0.026, 0.4623, 0.3315], ["H", 0.7846, 0.8326, 0.2489], ["H", 0.3816, 0.5675, 0.2134], ["H", 0.8186, 0.0452, 0.2733], ["H", 0.745, 0.4674, 0.2368], ["H", 0.1715, 0.328, 0.8644], ["H", 0.3195, 0.7376, 0.8794], ["H", 0.8834, 0.7703, 0.8994], ["H", 0.5316, 0.0702, 0.8501]]}, "structure_after_r2scan": {"lattice_angstrom": [[12.271, 0.0, 0.0], [-6.135, 10.627, 0.0], [0.0, 0.0, 27.117]], "sites_fractional": [["Mo", 0.1312, 0.6582, 0.0567], ["Te", 0.7968, 0.3254, 0.9907], ["Te", 0.7977, 0.3246, 0.1235], ["Mo", 0.2984, 0.9924, 0.0574], ["Te", 0.9633, 0.6571, 0.9914], ["Te", 0.9654, 0.6577, 0.1237], ["Mo", 0.1303, 0.1587, 0.0578], ["Te", 0.7976, 0.8266, 0.9927], ["Te", 0.7987, 0.8258, 0.1241], ["Mo", 0.2963, 0.4914, 0.0569], ["Te", 0.964, 0.158, 0.9909], ["Te", 0.9645, 0.1603, 0.1241], ["Mo", 0.4651, 0.8262, 0.0568], ["Te", 0.1307, 0.492, 0.9899], ["Te", 0.129, 0.4915, 0.1228], ["Mo", 0.4634, 0.3239, 0.057], ["Te", 0.131, 0.9923, 0.9919], ["Te", 0.1316, 0.9922, 0.1241], ["Mo", 0.632, 0.6576, 0.0579], ["Te", 0.2968, 0.3242, 0.991], ["Te", 0.2976, 0.3255, 0.1235], ["Mo", 0.7974, 0.9934, 0.0581], ["Te", 0.4665, 0.6582, 0.9912], ["Te", 0.465, 0.6592, 0.1224], ["Mo", 0.6305, 0.1581, 0.0572], ["Te", 0.2978, 0.8259, 0.9905], ["Te", 0.2977, 0.8246, 0.1233], ["Mo", 0.7967, 0.4912, 0.0577], ["Te", 0.4641, 0.1583, 0.9906], ["Te", 0.4644, 0.1586, 0.1238], ["Mo", 0.9651, 0.8249, 0.0579], ["Te", 0.6307, 0.4914, 0.9908], ["Te", 0.6283, 0.4888, 0.1236], ["Mo", 0.9641, 0.3253, 0.0566], ["Te", 0.6319, 0.9925, 0.9906], ["Te", 0.6301, 0.9921, 0.124], ["O", 0.4403, 0.5769, 0.472], ["O", 0.9621, 0.5431, 0.6342], ["O", 0.3316, 0.0405, 0.3363], ["Nb", 0.316, 0.5413, 0.8359], ["Nb", 0.1877, 0.9976, 0.3776], ["O", 0.7269, 0.6829, 0.8812], ["Si", 0.6805, 0.5794, 0.7225], ["O", 0.9364, 0.2796, 0.4436], ["O", 0.1985, 0.7899, 0.5083], ["O", 0.8003, 0.2738, 0.567], ["Si", 0.623, 0.0446, 0.3394], ["O", 0.5412, 0.4614, 0.7285], ["O", 0.2237, 0.7688, 0.622], ["Si", 0.8141, 0.649, 0.5104], ["O", 0.5946, 0.885, 0.4375], ["Nb", 0.3278, 0.8689, 0.5759], ["O", 0.5348, 0.6597, 0.5669], ["Nb", 0.0831, 0.1633, 0.5369], ["O", 0.0039, 0.7445, 0.6717], ["O", 0.1808, 0.3081, 0.2764], ["O", 0.7669, 0.1222, 0.6356], ["Nb", 0.6308, 0.1486, 0.6102], ["Nb", 0.4541, 0.2029, 0.3628], ["O", 0.5053, 0.5071, 0.3859], ["Nb", 0.76, 0.8531, 0.6687], ["O", 0.3155, 0.1806, 0.3976], ["O", 0.6455, 0.5664, 0.307], ["O", 0.1278, 0.9565, 0.7368], ["Si", 0.2704, 0.4616, 0.2758], ["O", 0.4548, 0.0128, 0.8667], ["Nb", 0.6713, 0.6909, 0.8227], ["Si", 0.7198, 0.0252, 0.439], ["O", 0.4938, 0.1116, 0.4165], ["O", 0.7188, 0.0883, 0.3865], ["O", 0.0383, 0.3583, 0.6368], ["Nb", 0.7747, 0.2768, 0.3037], ["O", 0.3936, 0.5292, 0.6816], ["O", 0.2712, 0.4306, 0.4061], ["Si", 0.5069, 0.4768, 0.3273], ["Si", 0.4155, 0.5486, 0.4133], ["O", 0.8778, 0.6121, 0.3858], ["O", 0.7735, 0.5917, 0.2256], ["O", 0.0522, 0.0044, 0.5192], ["O", 0.3942, 0.2258, 0.6257], ["Si", 0.0608, 0.0122, 0.7001], ["O", 0.7073, 0.1059, 0.4843], ["O", 0.0146, 0.1827, 0.3727], ["O", 0.6214, 0.3607, 0.3906], ["O", 0.9919, 0.1204, 0.597], ["O", 0.9837, 0.2605, 0.5332], ["O", 0.255, 0.9733, 0.5639], ["O", 0.2294, 0.5864, 0.7936], ["Nb", 0.235, 0.4632, 0.6519], ["O", 0.1235, 0.0677, 0.3192], ["O", 0.9873, 0.9924, 0.8221], ["Si", 0.2525, 0.9391, 0.7318], ["O", 0.7519, 0.7377, 0.5234], ["O", 0.0861, 0.8278, 0.3576], ["O", 0.6721, 0.7061, 0.7073], ["O", 0.7386, 0.6169, 0.7781], ["O", 0.0227, 0.5529, 0.8519], ["O", 0.2161, 0.4001, 0.8764], ["O", 0.4241, 0.967, 0.4992], ["Si", 0.3107, 0.1387, 0.6703], ["O", 0.3656, 0.7381, 0.5432], ["O", 0.905, 0.0556, 0.2727], ["O", 0.6111, 0.2235, 0.6587], ["O", 0.1625, 0.0834, 0.6566], ["O", 0.8205, 0.5762, 0.5593], ["O", 0.6907, 0.295, 0.4691], ["Nb", 0.0865, 0.8673, 0.5298], ["O", 0.254, 0.7957, 0.84], ["O", 0.2873, 0.5138, 0.2206], ["O", 0.7375, 0.8599, 0.8064], ["O", 0.7227, 0.7709, 0.2536], ["O", 0.9553, 0.7448, 0.4884], ["Si", 0.3001, 0.8736, 0.4651], ["O", 0.7482, 0.6996, 0.6187], ["O", 0.8583, 0.1415, 0.803], ["O", 0.3295, 0.0198, 0.6834], ["O", 0.5092, 0.904, 0.3501], ["O", 0.763, 0.9629, 0.7143], ["Nb", 0.1071, 0.6506, 0.8051], ["O", 0.0502, 0.0059, 0.4116], ["Si", 0.9646, 0.6975, 0.3406], ["O", 0.0179, 0.5709, 0.7421], ["O", 0.0315, 0.7672, 0.8065], ["O", 0.2017, 0.5815, 0.6775], ["O", 0.9574, 0.8174, 0.9011], ["O", 0.2249, 0.9871, 0.8624], ["Nb", 0.4258, 0.2676, 0.5577], ["Si", 0.323, 0.9476, 0.8373], ["Nb", 0.5263, 0.1478, 0.4819], ["O", 0.2113, 0.7932, 0.7269], ["Si", 0.6862, 0.7403, 0.5748], ["O", 0.3436, 0.6636, 0.8832], ["O", 0.4859, 0.9779, 0.6049], ["O", 0.4371, 0.6772, 0.387], ["O", 0.5515, 0.2003, 0.5563], ["Nb", 0.7722, 0.4592, 0.4214], ["Nb", 0.8446, 0.2975, 0.4946], ["O", 0.405, 0.5032, 0.3002], ["O", 0.3468, 0.8065, 0.4261], ["Nb", 0.0907, 0.6517, 0.6838], ["O", 0.7178, 0.0858, 0.2921], ["O", 0.416, 0.2072, 0.4888], ["O", 0.3085, 0.4066, 0.7848], ["O", 0.592, 0.1603, 0.3304], ["O", 0.8517, 0.0224, 0.4423], ["O", 0.2824, 0.4813, 0.5833], ["O", 0.5192, 0.4271, 0.555], ["Si", 0.9965, 0.098, 0.4226], ["O", 0.094, 0.2071, 0.4622], ["O", 0.4652, 0.3295, 0.3188], ["Nb", 0.1237, 0.3906, 0.443], ["O", 0.954, 0.3179, 0.2988], ["O", 0.7617, 0.5517, 0.6828], ["O", 0.0143, 0.0911, 0.7323], ["Nb", 0.3621, 0.3864, 0.726], ["O", 0.495, 0.61, 0.8238], ["Nb", 0.3801, 0.5995, 0.5349], ["O", 0.9012, 0.4597, 0.4718], ["Nb", 0.0526, 0.1613, 0.3064], ["Nb", 0.9193, 0.2284, 0.6033], ["O", 0.0188, 0.6137, 0.3134], ["Si", 0.7569, 0.6661, 0.2714], ["O", 0.7115, 0.8721, 0.6017], ["O", 0.8458, 0.3886, 0.361], ["Nb", 0.8746, 0.6324, 0.6281], ["Nb", 0.8711, 0.021, 0.7784], ["O", 0.8858, 0.7338, 0.3039], ["O", 0.1927, 0.5135, 0.3076], ["O", 0.198, 0.4897, 0.4943], ["O", 0.2031, 0.3199, 0.6867], ["O", 0.7309, 0.548, 0.4675], ["O", 0.0017, 0.796, 0.5836], ["O", 0.3412, 0.222, 0.7202], ["O", 0.2492, 0.2482, 0.5502], ["Nb", 0.0517, 0.896, 0.8461], ["O", 0.0894, 0.4931, 0.3991], ["Si", 0.4725, 0.8185, 0.4006], ["O", 0.3399, 0.9945, 0.7802], ["O", 0.2337, 0.9437, 0.4386], ["O", 0.93, 0.9058, 0.6728], ["O", 0.7556, 0.3596, 0.2568], ["Nb", 0.035, 0.4767, 0.3341], ["H", 0.7894, 0.8569, 0.2502], ["H", 0.37, 0.5703, 0.2075], ["H", 0.8262, 0.0633, 0.2778], ["H", 0.7668, 0.5107, 0.2326], ["H", 0.177, 0.3144, 0.8649], ["H", 0.3216, 0.7295, 0.8768], ["H", 0.8628, 0.7578, 0.8978], ["H", 0.532, 0.0654, 0.8495]]}, "definitions": "The barrier for holes is the channel's valence edge less the insulator's, and that for electrons is the insulator's conduction edge less the channel's. By our own rule, the glass's valence edge passes over one filled level for every 20 anions, which in oxides usually puts it 0.2 to 0.7 eV under the highest, and with nitrogen can put it further. Its conduction edge passes over up to as many empty levels that are spread over fewer than ten atoms.", "notes_on_the_results": {"caveats": ["The barriers rest on the dipoles of the film's faces, which the potential and the assumed amount of hydrogen set, and the standard errors leave that out. The potential feels no long-range field, and nothing keeps a film unpolarised. So a stack's barriers are for the film's middle, between faces whose own can differ by up to 1 eV in the stacks that count. An insulator that is grown on a sheet may meet it quite differently, and its screening of the sheet's gap isn't included."], "why_null": "Most of this design's stacks have no gap, so charge can cross their interfaces and pin the line-up. The mean barriers are left null, as are those of each stack with no gap."}, "run_times": ["r²SCAN and HSE06 on the channel in our DFT code, 2 runs (3 to 12 atoms): 17 to 235 s each on 16 vCPUs (AMD EPYC, Intel Xeon).", "melt and quench of the film with PET-MAD, 16 runs (154 atoms): 963 to 2,609 s each on 4 vCPUs (AMD EPYC, Intel Xeon).", "relaxation of the sheet on the film with PET-MAD and D3, 16 runs (190 atoms): 459 to 737 s each on 4 vCPUs (AMD EPYC).", "r²SCAN+rVV10 relaxation of the stack in our DFT code, 16 runs (190 atoms): 121 to 253 s each on 16 vCPUs (AMD EPYC, Intel Xeon).", "melt, quench and vibrations of the glass with PET-MAD, on its energy's gradient, 6 runs (99 atoms): 3,130 to 3,443 s each on 4 vCPUs (AMD EPYC).", "r²SCAN relaxation of the glass in our DFT code, 6 runs (99 atoms): 164 to 548 s each on 16 vCPUs (AMD EPYC, Intel Xeon).", "levels of the glass in our DFT code, once with HSE06 and twice with dielectric-dependent PBE0, 6 runs (99 atoms): 202 to 544 s each on 16 vCPUs (AMD EPYC, Intel Xeon)."]}